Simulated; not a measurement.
{"formula": "Hf2Cu3Ga4", "space_group": "Cmce", "property": "relaxed structure and formation energy", "method": {"name": "r²SCAN", "program": "dft", "known_error": "On alloys and other crystals with few anions or none in our tests, it missed measured formation enthalpies by 0.05 eV per atom and volumes by 1.5% on average. Its competing phases and elements may have used any of our builds. Put on one zero, their energies agreed within 0.13 meV per atom in nine of ten, but about one magnetic run in fifty ended in another state."}, "notes": ["A learned potential took the relaxation's first steps, and DFT finished it. No distortion of lower symmetry was looked for, except any that an order of spins or orbitals brings, so the crystal may be unstable against one.", "The values with spin–orbit coupling rest on a further run, with no atom moved. All the others leave it out.", "The hull is built from a list of measured and predicted phases of these elements, in the same method. Most of those were relaxed by a learned potential and then loosely by DFT, which in a few left the potential's cell as it was.", "In our tests the cohesive energies of 22 transition metals missed by 0.4 eV per atom on average, and a compound carries its elements' errors in proportion.", "The states at the Fermi level are averaged over about 0.1 eV.", "A label such as Cu1 counts that element's sites, in the structure's order.", "The formation energy is relative to hcp Hf, fcc Cu and α-Ga.", "Our list of phases has no other structure of this formula, so none was compared."], "structure": {"cell": {"a": 5.342, "b": 14.244, "c": 7.154}, "sites": [["Hf", "8f", 0, 0.1017, 0.3971], ["Cu", "4a", 0, 0, 0], ["Cu", "8e", 0.25, 0.2639, 0.25], ["Ga", "8e", 0.25, 0.4367, 0.25], ["Ga", "8f", 0, 0.176, 0.0191]], "relaxed_in": "r²SCAN", "before_relaxation": {"source": "a calculated one from the Alexandria database", "space_group": "Cmce", "cell": {"a": 5.388, "b": 14.394, "c": 7.23}, "sites": [["Hf", "8f", 0, 0.1017, 0.397], ["Cu", "4a", 0, 0, 0], ["Cu", "8e", 0.25, 0.2642, 0.25], ["Ga", "8e", 0.25, 0.4374, 0.25], ["Ga", "8f", 0, 0.1759, 0.021]]}}, "values": {"formation_energy_eV_per_atom": -0.362, "energy_above_hull_meV_per_atom": 11, "cohesive_energy_eV_per_atom": 4.34, "band_gap_eV": 0.0, "states_at_fermi_level_per_eV_per_atom": 0.3, "unenhanced_sommerfeld_coefficient_mJ_per_K2_per_mol_of_atoms": 0.71, "density_g_per_cm3": 10.08, "volume_Å3_per_atom": 15.12, "magnetic_order": "none", "formation_energy_with_spin_orbit_eV_per_atom": -0.361, "band_gap_with_spin_orbit_eV": 0.0, "states_at_fermi_level_with_spin_orbit_per_eV_per_atom": 0.3, "dimensions_of_bonding": 3, "is_polar": false, "nearest_neighbours_Å": {"Cu–Ga": 2.41, "Hf–Cu": 2.87}, "neighbours": {"Hf": "7 Cu at 2.87 to 3.44 Å, 8 Ga at 2.90 to 3.28 Å and 3 Hf (1 at 3.25 and 2 at 3.40 Å)", "Cu1": "6 Ga (4 at 2.41 and 2 at 2.51 Å) and 6 Hf (4 at 3.13 and 2 at 3.19 Å) [icosahedron]", "Cu2": "5 Ga (1 at 2.46, 2 at 2.47 and 2 at 2.49 Å), 2 Cu at 2.67 Å and 4 Hf (2 at 2.87 and 2 at 3.44 Å)", "Ga1": "3 Cu (2 at 2.41 and 1 at 2.46 Å), 4 Ga (2 at 2.67 and 2 at 2.84 Å) and 4 Hf (2 at 2.90 and 2 at 2.91 Å)", "Ga2": "5 Cu (2 at 2.47, 2 at 2.49 and 1 at 2.51 Å), 2 Ga at 2.84 Å and 4 Hf (1 at 2.90, 2 at 2.93 and 1 at 3.28 Å)"}, "lowest_mixture_of_other_formulas": [{"formula": "HfCu6Ga6", "space_group": "Immm", "share_of_atoms": 0.433, "formation_energy_eV_per_atom": -0.233, "structure_is_from": "Alexandria"}, {"formula": "Hf2CuGa3", "space_group": "Cm", "share_of_atoms": 0.333, "formation_energy_eV_per_atom": -0.489, "structure_is_from": "the Materials Project"}, {"formula": "HfCuGa", "space_group": "P6_3mc", "share_of_atoms": 0.233, "formation_energy_eV_per_atom": -0.467, "structure_is_from": "Alexandria"}], "energy_above_that_mixture_meV_per_atom": 11}, "notes_on_the_results": {"notes": ["The relaxed crystal is itself among the listed phases, one from Alexandria.", "No lower state came from starting with parallel or opposed spins.", "Its electrons could fill whole bands, but these overlap the next by at least 1.51 eV."]}, "run_times": {"relaxation_and_ground_state": ["The learned potential PET-MAD, first guess at the structure, which DFT may not use (18 atoms): 13 s on 4 vCPUs (AMD EPYC).", "r²SCAN single point, 2 runs (18 atoms): 21 s (120 k-points, light settings) and 32 s (48 k-points, spin-polarised) on 4 vCPUs (AMD EPYC).", "r²SCAN single point, 9 runs: from 9 s (18 atoms, 120 k-points, spin-polarised, light settings) to 52 s (36 atoms, 60 k-points, spin-polarised, light settings) on 16 vCPUs (AMD EPYC), summing to 3.1 min.", "r²SCAN relaxation, 2 runs (18 atoms): 19 s (320 k-points, 4 steps) and 23 s (160 k-points, 6 steps) on 16 vCPUs (AMD EPYC).", "r²SCAN single point with band energies (18 atoms, 160 k-points, bands at 152 k-points): 24 s on 16 vCPUs (AMD EPYC).", "r²SCAN single point with density of states (18 atoms, 72 k-points, 576-point k-mesh for the density of states): 17 s on 16 vCPUs (AMD EPYC).", "r²SCAN+SOC single point with density of states (18 atoms, 72 k-points, 576-point k-mesh for the density of states): 85 s on 16 vCPUs (AMD EPYC).", "Together these used 99 vCPU-minutes."]}}